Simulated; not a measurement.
{"formula": "KPbVO4", "space_group": "Pnma", "property": "electronic permittivity and Born charges", "method": {"name": "HSE06 perturbation theory, with the ions held, on the structure from r²SCAN", "program": "dft", "known_error": "In our tests of HSE06 on 19 crystals without moments, the electronic permittivity was typically 2% from the measured one, and at worst 35% too low."}, "notes": ["The indices and the reflectance, at normal incidence, hold well below the gap and above the vibrations, and the polarisability is by Clausius and Mossotti's relation. A single permittivity is a mean over directions, and the single index and the reflectance follow from the mean electronic permittivity. The principal indices are listed lowest first, and the birefringence is their spread.", "Tensors have x along a and y in the plane of a and b, and a Born tensor is that of the atom at its site's listed position, with a row for each direction of the field. An element's sites are numbered in the structure's order.", "The values leave out spin–orbit coupling.", "The remaining notes are on the crystal's structure and ground state.", "In a chromate or an alkali metal's vanadate, the gap in r²SCAN can be too wide, as four were by 15 to 23% in our tests.", "With spin–orbit coupling a gap in r²SCAN is usually too narrow, so it needn't be nearer the real one than the gap without."], "caution": "Some of these results are doubtful; see the notes after them.", "structure": {"cell": {"a": 7.733, "b": 5.769, "c": 10.105}, "sites": [["K", "4c", 0.1839, 0.25, 0.0951], ["Pb", "4c", 0.0114, 0.25, 0.7178], ["V", "4c", 0.2502, 0.25, 0.4222], ["O", "4c", 0.0386, 0.25, 0.3859], ["O", "4c", 0.2764, 0.25, 0.5936], ["O", "8d", 0.1538, 0.5066, 0.8581]], "relaxed_in": "r²SCAN", "starting_structure": "a calculated one from the Materials Project"}, "values": {"electronic_permittivity": 3.89, "refractive_index": 1.97, "principal_refractive_indices": [1.921, 1.998, 1.999], "birefringence": 0.078, "reflectance_below_the_gap": 0.107, "electronic_polarisability_Å3_per_formula_unit": 13.2, "electronic_permittivity_tensor": [[3.69, 0, 0], [0, 3.99, 0], [0, 0, 4.0]], "born_charges_e": [{"site": "K", "mean": 1.25, "tensor": [[1.31, 0, -0.06], [0, 1.23, 0], [-0.02, 0, 1.2]]}, {"site": "Pb", "mean": 3.58, "tensor": [[3.57, 0, 0.11], [0, 3.46, 0], [-0.56, 0, 3.7]]}, {"site": "V", "mean": 3.9, "tensor": [[3.32, 0, -0.12], [0, 4.2, 0], [0.03, 0, 4.18]]}, {"site": "O1", "mean": -1.77, "tensor": [[-2.99, 0, -0.6], [0, -1.23, 0], [-0.52, 0, -1.08]]}, {"site": "O2", "mean": -2.44, "tensor": [[-1.87, 0, -0.15], [0, -0.86, 0], [0.04, 0, -4.57]]}, {"site": "O3", "mean": -2.26, "tensor": [[-1.67, -0.96, -0.73], [-1.47, -3.4, -1.48], [-0.75, -1.36, -1.71]]}]}, "ground_state": {"method": "r²SCAN", "program": "dft", "energy_above_hull_meV_per_atom": 0, "magnetic_order": "none"}, "notes_on_the_results": {"notes": ["The structure's stability wasn't tested in HSE06. In r²SCAN a vibration at Γ is imaginary, at 24i cm⁻¹."]}, "run_times": {"this_property": ["HSE06 single point (28 atoms, 8 k-points): 20 s on 16 vCPUs (AMD EPYC).", "HSE06 DFPT permittivity and Born charges with their ground state (28 atoms, 8 k-points, further k-points of its own for the field's response): 94 s on 16 vCPUs (AMD EPYC).", "Together these used 30 vCPU-minutes."]}}